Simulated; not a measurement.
{"formula": "SrAl3", "space_group": "Pmmn", "property": "electric field gradients and quadrupole couplings", "method": {"name": "r²SCAN", "program": "dft", "known_error": "In our tests on 74 crystals, 83 quadrupole couplings of various elements lay typically 10% from the measured ones, and within 25% four times in five, though small ones can be far off."}, "notes": ["The gradients are for atoms at rest. Vzz is the tensor's principal value of largest size. A coupling is the size of eQVzz/h, for the isotope's tabulated quadrupole moment Q (Stone, IAEA, INDC(NDS)-0833, 2021). A site's number counts its element's sites in the structure's order."], "caution": "Some of these results are doubtful; see the notes after them.", "values": {"sites": {"Sr": {"Vzz_1e21_V_per_m2": -2.31, "asymmetry": 0.35, "isotope": "87Sr", "quadrupole_coupling_size_MHz": 17.0, "highest_NQR_line_MHz": 2.81}, "Al1": {"Vzz_1e21_V_per_m2": -0.79, "asymmetry": 0.63, "Vzz_axis": "along c", "isotope": "27Al", "quadrupole_coupling_size_MHz": 2.82, "highest_NQR_line_MHz": 0.792}, "Al2": {"Vzz_1e21_V_per_m2": -1.04, "asymmetry": 0.85, "Vzz_axis": "at 20° to its shortest bond (to Al)", "isotope": "27Al", "quadrupole_coupling_size_MHz": 3.69, "highest_NQR_line_MHz": 1.0}}}, "structure": {"origin_choice": 2, "cell": {"a": 4.451, "b": 5.999, "c": 6.994}, "sites": [["Sr", "2a", 0.25, 0.25, 0.0838], ["Al", "2b", 0.25, 0.75, 0.2921], ["Al", "4e", 0.25, 0.5074, 0.6225]], "relaxed_in": "r²SCAN", "starting_structure": "a calculated one from the Alexandria database"}, "ground_state": {"method": "r²SCAN", "program": "dft", "energy_above_hull_meV_per_atom": 68, "magnetic_order": "none"}, "notes_on_the_results": {"notes": ["By Löwdin's projections, Al1's p orbital along the axis of Vzz holds 0.81 electrons, and the two across it 0.73 each on average; Al2's p orbital along the axis of Vzz holds 0.74 electrons, and the two across it 0.66 each on average. These counts move charge from anions to cations, so they compare only between sites with like neighbours, and to about 0.03 electron. In our tests an imbalance of under 0.2 electron followed the gradient poorly.", "At Sr, a coarser mesh of k-points may change the gradient by up to a quarter, or by 0.04 × 10²¹ V/m² where it is small.", "Where the asymmetry is near 1, Vzz's sign and axis say little.", "The remaining notes are on the crystal's structure and ground state.", "Another structure of this formula, one from Alexandria in space group P6_3/mmc, lies 23 meV per atom below the crystal."]}, "run_times": {"this_property": ["r²SCAN single point with electric field gradients, 2 runs (8 atoms): 11 s (2,080 k-points) and 11 s (1,008 k-points) on 16 vCPUs (Intel Xeon).", "r²SCAN single point (8 atoms, 480 k-points): 17 s on 4 vCPUs (Intel Xeon).", "Together these used 7.0 vCPU-minutes."]}}